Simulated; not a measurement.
{"material": "amorphous Si₅₂Mg₄₃Y₅ oxide", "family": "silicate, aluminate and oxynitride glasses", "design": {"Al": 0, "Mg": 43, "Sr": 0, "La": 0, "Y": 5, "Sc": 0, "Ta": 0, "Ti": 0, "nitrogen": 0}, "nominal_atomic_percent": {"Si": 20.43, "Mg": 16.9, "Y": 1.97, "O": 60.71}, "method": "A learned potential (a NEP fitted to r²SCAN) cooled 16 melts of about 402 atoms from 3902 K at 7 K/ps in LAMMPS. Anions were kept from pairing in the melts, and any percentage of N in the name is of the anions. The densities and neighbours are the potential's, at 300 K, over the 16 that stayed amorphous. The mean coordination counts the anions around a cation, which lie within 2.7 Å of Mg, 2.1 Å of Si and 3 Å of Y. The neighbours are counted in the same way. The rest are means over small cells, which the potential quenched faster. r²SCAN in the DFT code relaxed the atoms without spin, in a cell whose volume the potential had set, and HSE06 was run on the result. A gap lies between a cell's highest filled and lowest empty levels at Γ, so tail and defect states count. The formation energy is from the elements' crystals and O₂ and N₂ molecules, with no correction. The quench is many orders of magnitude faster than any real melt's, and the glass has no hydrogen or pores, so a deposited film may be denser or lighter. This composition may crystallise or unmix when it is really melted.", "check_against_measurements": {"summary": "This method's density was compared with 56 measurements on bulk silicate, aluminate and oxynitride glasses, of which 23 were new after the potential's last refit. It was 4% low on average and 11% low at worst, in the only glass with Ta, and a change between two glasses was off by 3.7% (root mean square). Only one glass had Ti, and every one with nitrogen also had Mg, Sr, Sc, Y or La. The number density is the same quantity over the known mean mass, so it has the same errors. No deposited film was compared, and nor was any gap, formation energy or coordination number.", "properties": {"density": {"bar": "met", "least_change_taken_as_resolved": "8%"}, "number density": {"bar": "met", "least_change_taken_as_resolved": "8%"}}}, "density_g_per_cm3": {"mean": 2.754, "standard_error": 0.009}, "atoms_per_nm3": {"mean": 77.778, "standard_error": 0.26}, "mean_coordination": {"mean": 4.471, "standard_error": 0.012}, "formation_energy_ev_per_atom": {"mean": -2.982, "standard_error": 0.006}, "r2scan_gap_ev": {"mean": 4.302, "standard_error": 0.13}, "hse06_gap_ev": {"mean": 5.397, "standard_error": 0.131}, "each_glass_density_g_per_cm3": [2.716, 2.768, 2.77, 2.732, 2.685, 2.727, 2.779, 2.764, 2.816, 2.79, 2.691, 2.767, 2.751, 2.738, 2.803, 2.761], "neighbours": {"Mg": {"O": {"number": 4.809, "distance_angstrom": 2.085}}, "Si": {"O": {"number": 4.002, "distance_angstrom": 1.634}}, "Y": {"O": {"number": 6.398, "distance_angstrom": 2.362}}}, "small_cells": {"asked": 6, "relaxed": 6, "with_hse06": 6, "whose_relaxation_ended_early": 0, "with_crystalline_order": 0}, "run_times": ["a learned potential's quench at 7 K/ps in LAMMPS, 4 melts to a run, 4 runs (400 to 402 atoms): 3,370 to 5,062 s each on 4 vCPUs (AMD EPYC, Intel Xeon).", "a learned potential's quench of 6 small cells in LAMMPS (79 atoms): 277 s on 4 vCPUs (AMD EPYC).", "r²SCAN relaxation, 6 runs (79 to 81 atoms): 17 to 78 s each on 16 vCPUs (AMD EPYC).", "r²SCAN single point, 6 runs (79 to 81 atoms): 5 to 7 s each on 16 vCPUs (AMD EPYC).", "HSE06 single point, 6 runs (79 to 81 atoms): 14 to 26 s each on 16 vCPUs (AMD EPYC, Intel Xeon)."]}